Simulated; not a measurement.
{"formula": "Ba2OS", "space_group": "Pnma", "property": "band gap", "method": {"name": "HSE06, without phonons or spin–orbit coupling, but for the values that name the coupling", "program": "dft", "known_error": "In our tests on 150 semiconductors to which it gave 1 to 4 eV, HSE06 missed the measured gap by 0.3 eV on average, and was up to about 1 eV too narrow in ionic ones."}, "notes": ["Coordinates of k are in the reciprocal axes of the conventional cell."], "caution": "The crystal's structure or ground state is in some doubt; see the notes after the results.", "structure": {"cell": {"a": 6.467, "b": 4.361, "c": 16.866}, "sites": [["Ba", "4c", 0.1815, 0.25, 0.1858], ["Ba", "4c", 0.2589, 0.25, 0.9213], ["O", "4c", 0.2971, 0.25, 0.329], ["S", "4c", 0.2478, 0.25, 0.565]], "relaxed_in": "r²SCAN+rVV10", "starting_structure": "a calculated one from the Open Quantum Materials Database"}, "values": {"band_gap_eV": 3.29, "gap_type": "direct", "valence_top_at": "Γ", "conduction_bottom_at": "Γ", "least_direct_gap_eV": 3.29, "band_gap_with_spin_orbit_eV": 3.28}, "ground_state": {"method": "r²SCAN+rVV10", "program": "dft", "energy_above_hull_meV_per_atom": 129, "band_gap_eV": 2.42, "magnetic_order": "none"}, "notes_on_the_results": {"notes": ["The valence bands are as high at a point near k = (0, 0.17, 0.5), to within 0.01 eV.", "The gap with spin–orbit coupling is HSE06's, less the 0.01 eV that the coupling takes from the gap in r²SCAN on this structure.", "The remaining notes are on the crystal's structure and ground state.", "Another structure of this formula, one built by analogy with a form of Ba₂OTe, in space group P4/nmm, lies 32 meV per atom below the crystal."]}, "run_times": {"this_property": ["HSE06 single point with band energies (16 atoms, 24 k-points, bands at 7 k-points): 18 s on 32 vCPUs (AMD EPYC).", "r²SCAN single point, 2 runs (16 atoms): 12 s (24 k-points) and 24 s (84 k-points) on 4 vCPUs (Intel Xeon).", "r²SCAN single point with band energies (16 atoms, 24 k-points, bands at 45 k-points): 18 s on 16 vCPUs (Intel Xeon).", "r²SCAN single point with band energies (16 atoms, 24 k-points, bands at 11 k-points): 25 s on 4 vCPUs (Intel Xeon).", "r²SCAN+SOC single point with band energies (16 atoms, 24 k-points, with a search for the band edges over many further k-points): 15 s on 16 vCPUs (AMD EPYC).", "Together these used 22 vCPU-minutes.", "Of these, the runs added for a study of the band edges with spin–orbit coupling (methods run: r²SCAN, r²SCAN+SOC) used 13 vCPU-minutes.", "A calculation may also rest on runs that weren't added for it."]}}